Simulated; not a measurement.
{"formula": "La2NiPt3In2", "space_group": "P3m1", "property": "electric field gradients and quadrupole couplings", "method": {"name": "r²SCAN", "program": "our DFT code", "known_error": "These runs use's own PAW data, which differ from the ground state's."}, "notes": ["The gradients are for atoms at rest. Vzz is the tensor's principal value of largest size. A coupling is the size of eQVzz/h, for the isotope's tabulated quadrupole moment Q (Stone, IAEA, INDC(NDS)-0833, 2021). A site's number counts its element's sites in the structure's order.", "Spin–orbit coupling is left out, which can move the gradients at and beside Pt and In. In our tests it moved some heavy elements' by next to nothing, and Bi's in Bi₂Se₃ by over half."], "values": {"sites": {"La1": {"Vzz_1e21_V_per_m2": -7.17, "asymmetry": 0.0, "isotope": "139La", "quadrupole_coupling_size_MHz": 35.7, "highest_NQR_line_MHz": 7.65}, "La2": {"Vzz_1e21_V_per_m2": -10.3, "asymmetry": 0.0, "isotope": "139La", "quadrupole_coupling_size_MHz": 51.4, "highest_NQR_line_MHz": 11.0}, "Ni": {"Vzz_1e21_V_per_m2": 2.12, "asymmetry": 0.0, "isotope": "61Ni", "quadrupole_coupling_size_MHz": 8.31, "highest_NQR_line_MHz": 4.16}, "Pt1": {"Vzz_1e21_V_per_m2": 8.19, "asymmetry": 0.0, "Vzz_axis": "along c"}, "Pt2": {"Vzz_1e21_V_per_m2": 23.2, "asymmetry": 0.0, "Vzz_axis": "along c (towards a neighbouring La)"}, "Pt3": {"Vzz_1e21_V_per_m2": 10.9, "asymmetry": 0.0, "Vzz_axis": "along c"}, "In1": {"Vzz_1e21_V_per_m2": 21.1, "asymmetry": 0.0, "isotope": "115In", "quadrupole_coupling_size_MHz": 394, "highest_NQR_line_MHz": 65.7}, "In2": {"Vzz_1e21_V_per_m2": 15.0, "asymmetry": 0.0, "isotope": "115In", "quadrupole_coupling_size_MHz": 280, "highest_NQR_line_MHz": 46.7}}}, "structure": {"cell": {"a": 4.59, "c": 9.545}, "sites": [["La", "1a", 0, 0, 0], ["La", "1b", "1/3", "2/3", 0.502], ["Ni", "1a", 0, 0, 0.2995], ["Pt", "1a", 0, 0, 0.6649], ["Pt", "1b", "1/3", "2/3", 0.1895], ["Pt", "1b", "1/3", "2/3", 0.8296], ["In", "1c", "2/3", "1/3", 0.2564], ["In", "1c", "2/3", "1/3", 0.7493]], "relaxed_in": "r²SCAN", "starting_structure": "a calculated one from the Open Quantum Materials Database"}, "ground_state": {"method": "r²SCAN", "program": "our DFT code", "energy_above_hull_meV_per_atom": 76, "magnetic_order": "none"}, "notes_on_the_results": {"notes": ["By Löwdin's projections in our DFT code, Pt1's d orbitals hold 9.06 electrons, and dxy + dx²−y² − (dxz + dyz)/2 − dz² is −0.07, with z along the axis of Vzz; Pt2's d orbitals hold 9.07 electrons, and dxy + dx²−y² − (dxz + dyz)/2 − dz² is −0.07, with z along the axis of Vzz; Pt3's d orbitals hold 9.07 electrons, and dxy + dx²−y² − (dxz + dyz)/2 − dz² is −0.07, with z along the axis of Vzz. These counts move charge from anions to cations, so they compare only between sites with like neighbours, and to about 0.03 electron. A positive imbalance makes Vzz more positive, but uneven p orbitals, which aren't counted, often outweigh it.", "The gradient at Pt1, Pt2 and Pt3 is what is left of large parts that cancel.", "The gradient at Ni is less sure than the known error says. In our repeats of gradients over 0.3 × 10²¹ V/m² that passed our other checks, our DFT code's and VASP's sizes differed by over a quarter at 17 of 48 sites of Ni, against 4% of the sites of most other elements.", "At La1, La2, Ni, In1 and In2, a coarser mesh of k-points may change the gradient by up to a quarter, or by 0.04 × 10²¹ V/m² where it is small.", "We haven't compared a gradient at Pt1, Pt2 and Pt3 with measurement, so the known error doesn't cover it."]}, "run_times": {"this_property": ["Our DFT code, r²SCAN single point with electric field gradients (8 atoms, 2,916 k-points): 3.1 min on 4 vCPUs (Intel Xeon).", "Our DFT code, r²SCAN single point with electric field gradients on a coarser k-mesh as a check (8 atoms, 1,125 k-points): 45 s on 4 vCPUs (Intel Xeon).", "Our DFT code, r²SCAN single point (8 atoms, 576 k-points): 40 s on 4 vCPUs (AMD EPYC).", "Together these used 18 vCPU-minutes."]}}